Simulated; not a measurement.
{"formula": "BiSn2S4", "space_group": "R-3m", "property": "relaxed structure and formation energy", "method": {"name": "r²SCAN+rVV10", "program": "dft", "known_error": "On layered crystals in our tests, it missed measured formation enthalpies by 0.08 eV per atom and volumes by 1.9% on average. Its competing phases and elements may have used any of our builds. Put on one zero, their energies agreed within 0.13 meV per atom in nine of ten, but about one magnetic run in fifty ended in another state."}, "notes": ["A learned potential took the relaxation's first steps, and DFT finished it. No distortion of lower symmetry was looked for, except any that an order of spins or orbitals brings, so the crystal may be unstable against one.", "The values with spin–orbit coupling rest on a further run, with no atom moved. All the others leave it out. In our tests on four compounds of Pb, formation energies lay 0.12 eV per atom below measured enthalpies on average without the coupling, and 0.03 below with it.", "The hull is built from a list of measured and predicted phases of these elements, in the same method. Most of those were relaxed by a learned potential and then loosely by DFT, which in a few left the potential's cell as it was.", "Without spin–orbit coupling, which lowers free atoms of Tl, Pb, Bi and Po, the cohesive energy is too high.", "The states at the Fermi level are averaged over about 0.1 eV.", "A label such as S1 counts that element's sites, in the structure's order.", "The formation energy is relative to rhombohedral Bi, grey Sn and orthorhombic S₈.", "Our list of phases has no other structure of this formula, so none was compared."], "structure": {"cell": {"a": 3.945, "c": 38.347}, "sites": [["Bi", "3a", 0, 0, 0], ["Sn", "6c", 0, 0, 0.2368], ["S", "6c", 0, 0, 0.1309], ["S", "6c", 0, 0, 0.3769]], "relaxed_in": "r²SCAN+rVV10", "before_relaxation": {"source": "a calculated one from the Alexandria database", "space_group": "R-3m", "cell": {"a": 4, "c": 39.153}, "sites": [["Bi", "3a", 0, 0, 0], ["Sn", "6c", 0, 0, 0.2377], ["S", "6c", 0, 0, 0.1296], ["S", "6c", 0, 0, 0.3759]]}}, "values": {"formation_energy_eV_per_atom": -0.385, "energy_above_hull_meV_per_atom": 112, "cohesive_energy_eV_per_atom": 3.5, "band_gap_eV": 0.0, "states_at_fermi_level_per_eV_per_atom": 0.6, "unenhanced_sommerfeld_coefficient_mJ_per_K2_per_mol_of_atoms": 1.41, "density_g_per_cm3": 5.54, "volume_Å3_per_atom": 24.62, "magnetic_order": "none", "formation_energy_with_spin_orbit_eV_per_atom": -0.344, "band_gap_with_spin_orbit_eV": 0.0, "states_at_fermi_level_with_spin_orbit_per_eV_per_atom": 0.57, "dimensions_of_bonding": 2, "is_polar": false, "nearest_neighbours_Å": {"Sn–S": 2.63, "Bi–S": 2.83}, "neighbours": {"Bi": "6 S at 2.83 Å [BiS₆ octahedron]", "Sn": "6 S (3 at 2.63 and 3 at 3.05 Å)", "S1": "3 Sn at 2.63 Å", "S2": "3 Bi at 2.83 Å and 3 Sn at 3.05 Å"}, "shortest_distances_of_other_pairs_Å": {"Bi–Bi": 3.95, "Sn–Sn": 3.95}, "lowest_mixture_of_other_formulas": [{"formula": "Bi2S3", "space_group": "Pnma", "share_of_atoms": 0.357, "formation_energy_eV_per_atom": -0.454, "structure_is_from": "the Materials Project"}, {"formula": "Sn2S3", "space_group": "Pnma", "share_of_atoms": 0.357, "formation_energy_eV_per_atom": -0.523, "structure_is_from": "the Materials Project"}, {"formula": "SnS", "space_group": "Pnma", "share_of_atoms": 0.286, "formation_energy_eV_per_atom": -0.522, "structure_is_from": "the Materials Project"}], "energy_above_that_mixture_meV_per_atom": 112}, "notes_on_the_results": {"notes": ["Through its 6 S, Bi shares edges with 6 Bi and 6 Sn, and corners with 6 Sn. Through its 6 S, Sn shares edges with 3 Bi and 6 Sn, and corners with 3 Bi.", "The strongest bonds, judged by their lengths, form layers, and the shortest contact between those is S–S at 3.56 Å.", "No lower state came from starting with parallel or opposed spins. The first, coarse run had moments, which died in the relaxation."]}, "run_times": {"relaxation_and_ground_state": ["The learned potential PET-MAD, first guess at the structure, which DFT may not use (7 atoms): 8 s on 4 vCPUs (Intel Xeon).", "r²SCAN+rVV10 single point, 6 runs (7 atoms): from 6 s (196 k-points, light settings) to 15 s (196 k-points, spin-polarised, light settings) on 4 vCPUs (AMD EPYC), summing to 56 s.", "r²SCAN+rVV10 single point, 4 runs (14 atoms, spin-polarised, light settings): from 8 s (100 k-points) to 10 s (98 k-points) on 16 vCPUs (AMD EPYC), summing to 34 s.", "r²SCAN+rVV10 relaxation, 3 runs (7 atoms): from 10 s (675 k-points, 6 steps) to 19 s (256 k-points, spin-polarised, 8 steps) on 16 vCPUs (AMD EPYC), summing to 41 s.", "r²SCAN+rVV10 single point with band energies (7 atoms, 256 k-points, bands at 140 k-points): 7 s on 16 vCPUs (AMD EPYC).", "r²SCAN+rVV10 single point with density of states (7 atoms, 121 k-points, 968-point k-mesh for the density of states): 12 s on 4 vCPUs (AMD EPYC).", "r²SCAN+rVV10+SOC single point with density of states (7 atoms, 121 k-points, 968-point k-mesh for the density of states): 14 s on 16 vCPUs (AMD EPYC).", "Together these used 31 vCPU-minutes."]}}